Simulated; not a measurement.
{"formula": "Mg2NiAs2", "space_group": "P6_3/mmc", "property": "optical response and colour of a metal", "method": {"name": "r²SCAN", "program": "dft", "known_error": "In our tests on 21 metals, its reflectance near 633 nm missed the measured one by 4 percentage points in the median, but by 19 to 28 in copper, TiN and AuAl₂, and in an earlier test by 38 in VN."}, "notes": ["The spectrum is that of independent particles, without local fields or spin–orbit coupling. The free electrons' damping isn't calculated, but taken as 0.1 eV. The transitions between bands are smeared by 0.1 eV, and their lifetimes, which would smooth peaks and dips, are left out.", "A reflectance is a flat surface's at normal incidence, and the colour is that of its mirror reflection in daylight. They and ε are means over polarisations. The film is free-standing and has that mean ε, and the sunlight is AM1.5G. The sphere is far smaller than the wavelength, and a value for a range is a mean over photon energy. The dip is the lowest clear local minimum from 390 to 750 nm, and its place is only rough.", "The lowest plasmon is taken as the first energy at which ε₁ rises through zero with an ε₂ under 2, or under 5 if that zero is sharp. The strongest peak of energy loss can lie far higher. Over 8 eV ε₁ often grazes zero, so the plasmon can be many eV wide, and another zero could have counted. Its energy hasn't been tested against measurement."], "values": {"unscreened_plasma_energy_of_free_electrons_eV": 3.45, "least_unscreened_plasma_energy_over_polarisations_eV": 3.16, "polarisation_of_plasmon_and_onset": "across c", "lowest_plasmon_eV": 16.94, "interband_onset_eV": null, "reflectance_percent": {"450 nm": 42, "550 nm": 40, "633 nm": 42, "650 nm": 44}, "permittivity_at_633_nm": {"ε1": -2.6, "ε2": 8.7}, "dip_in_reflectance": {"wavelength_nm": 530, "reflectance_percent": 39}, "interband_ε2": {"0.5 eV": 25, "0.75 eV": 34, "1 eV": 39, "1.25 eV": 37, "1.5 eV": 24, "2 eV": 8.7, "3 eV": 5.4, "5 eV": 8.0}, "plasmonic_quality_−ε1/ε2_at_633_nm": 0.3, "colour_CIELAB": {"L*": 70, "a*": 2, "b*": -2, "C*": 3}, "sunlight_absorbed_by_an_opaque_piece_percent": 47, "daylight_through_a_10_nm_film_percent": 45, "width_of_hyperbolic_range_eV": 0.2, "absorption_of_a_small_sphere_in_water_um2_per_um3": {"400 to 700 nm": 19, "700 to 1350 nm": 8.5}, "mean_interband_ε2_from_800_to_2500_nm": 33}, "structure": {"cell": {"a": 4.083, "c": 11.82}, "sites": [["Mg", "4f", "1/3", "2/3", 0.6074], ["Ni", "2b", 0, 0, 0.25], ["As", "2a", 0, 0, 0], ["As", "2c", "1/3", "2/3", 0.25]], "relaxed_in": "r²SCAN", "starting_structure": "a calculated one from the Alexandria database"}, "ground_state": {"method": "r²SCAN", "program": "dft", "energy_above_hull_meV_per_atom": 135, "magnetic_order": "none"}, "notes_on_the_results": {"notes": ["The free electrons' plasma energy is 3.45 eV (3.6 across c and 3.2 along c). The plasmon is given for light polarised across c, where the crystal conducts best. That polarisation's ε₁ first rises through zero at 0.65 eV, but with an ε₂ of 27 that is too damped to count as a plasmon. The lowest zero that is sharp, or has little loss, is the plasmon at 16.94 eV.", "Up to 8 eV, the mean ε₂ of the transitions between bands has local peaks of 39 at 1.0 eV, 12 at 3.8 eV and 10 at 5.8 eV. For light polarised across c, the ε₂ of the transitions between bands is already over 1 at 0.3 eV, the lowest energy that is looked at, so no onset is given. A clear window, in which it stays under 1 just above the plasmon, is looked for only where the plasmon lies under 5 eV.", "At 633 nm, by axis, ε is 2.5 + 6.1i across c and −13 + 14i along c. Depending on the polarisation, it reflects 28% across c and 70% along c, a contrast of 42 points.", "Between 0.5 and 5 eV, a small sphere of it in water absorbs with its most prominent peak at 3.06 eV, where its cross-section for each volume is 39 μm² per μm³ and ε is −3.2 + 3.6i for the polarisation that absorbs most. The sphere's plasmon needs ε₁ near −3.5 and a small ε₂.", "From 2.39 eV to 2.59 eV the crystal is hyperbolic: ε₁ is negative for one polarisation and positive for another, and in both larger in size than ε₂. The loss matters least at 2.51 eV, where ε is 6.8 + 5.6i across c and −11 + 8.9i along c. Its lower end is set by the positive ε₁, and just beyond it ε is 4.9 + 5.0i across c. Its upper end is set by the positive ε₁, and just beyond it ε is 7.1 + 7.1i across c."]}, "run_times": {"this_property": ["r²SCAN single point with independent-particle optics (10 atoms, 484 k-points, 131 bands, k·p interpolation between the k-points): 2.0 min on 4 vCPUs (Intel Xeon)."]}}